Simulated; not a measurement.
{"formula": "Ba3FeNb2O9", "space_group": "C2/m", "property": "band gap", "method": {"name": "HSE06, without phonons or spin–orbit coupling", "program": "dft", "known_error": "In our tests on 44 magnetic insulators of 3d metals, HSE06 missed the measured gap, mostly an edge of absorption, by 0.7 eV on average, and was usually too wide."}, "notes": ["Those differ slightly, which adds to the error of any difference between the runs, and can by itself fail a check.", "Whether the gap is direct is judged in the zone of the magnetic cell, which is twice as large as the crystal's primitive cell and folds its bands.", "The remaining notes are on the crystal's structure and ground state.", "r²SCAN+U can choose the wrong magnetic order, or give one to a crystal that really has none.", "With a U, an order of the d orbitals can distort a crystal far more than it really does."], "caution": "The crystal's structure or ground state is in some doubt; see the notes after the results.", "structure": {"cell": {"a": 10.094, "b": 5.762, "c": 7.151, "beta": 90.28}, "sites": [["Ba", "2a", 0, 0, 0], ["Ba", "4i", 0.3346, 0, 0.6649], ["Fe", "2c", 0, 0, 0.5], ["Nb", "4i", 0.3333, 0, 0.176], ["O", "2b", 0, 0.5, 0], ["O", "4e", 0.25, 0.25, 0], ["O", "4i", 0.1746, 0, 0.3222], ["O", "8j", 0.0858, 0.2569, 0.6774]], "relaxed_in": "r²SCAN+U (U = 2.5 eV on Fe)", "starting_structure": "a calculated one, made by putting other elements into a structure from the Materials Project or the Crystallography Open Database and relaxing it with the learned potential PET-OMat"}, "values": {"band_gap_eV": 1.89, "gap_type": "indirect", "least_direct_gap_eV": 2.09, "sizes_of_the_largest_moments_within_atomic_spheres_μB": {"Fe": 3.51}}, "ground_state": {"method": "r²SCAN+U", "program": "dft", "energy_above_hull_meV_per_atom": 0, "band_gap_eV": 1.48, "magnetic_order": "antiferromagnetic"}, "notes_on_the_results": {"notes": ["The remaining notes are on the crystal's structure and ground state.", "The crystal's structure is within 0.1 Å of space group P-3m1.", "The crystal's relaxation began in space group P-3m1 with 15 atoms in the primitive cell, and didn't keep that symmetry.", "The lowest calculated mixture of competing phases rests on the fitted energy of Fe, with which that metal's compounds are usually off by 0.1 eV for each of its atoms, and seldom by over 0.3. Alloys and other metal-rich compounds of Fe are left out in r²SCAN+U, and one of them might lower the mixture."]}, "run_times": {"this_property": ["HSE06 single point with band energies (30 atoms, 18 k-points, bands at 7 k-points, spin-polarised): 1.7 min on 16 vCPUs (AMD EPYC).", "PBEsol+U single point, 2 runs (30 atoms, 8 k-points, spin-polarised): 14 to 19 s each on 4 vCPUs (AMD EPYC).", "PBEsol+U search for the lowest filling of the orbitals (30 atoms, 8 k-points, spin-polarised, light settings): 64 s on 4 vCPUs (AMD EPYC).", "HSE06 single point with band energies (30 atoms, 18 k-points, bands at 7 k-points, spin-polarised): 12 min on 16 vCPUs (AMD EPYC).", "Together these used 3.7 vCPU-hours."]}}